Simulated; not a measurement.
{"formula": "Na6HgO4", "space_group": "P6_3mc", "property": "electric field gradients and quadrupole couplings", "method": {"name": "r²SCAN", "program": "dft", "known_error": "These runs use's own PAW data, which differ from the ground state's."}, "notes": ["The gradients are for atoms at rest. Vzz is the tensor's principal value of largest size. A coupling is the size of eQVzz/h, for the isotope's tabulated quadrupole moment Q (Stone, IAEA, INDC(NDS)-0833, 2021). A site's number counts its element's sites in the structure's order.", "Spin–orbit coupling is left out, which can move the gradients at and beside Hg. In our tests it moved some heavy elements' by next to nothing, and Bi's in Bi₂Se₃ by over half.", "We haven't compared a gradient at Hg with measurement, so the known error doesn't cover it.", "The remaining notes are on the crystal's structure and ground state.", "The gap in r²SCAN is typically 20 to 30% too narrow, by our tests."], "values": {"sites": {"Na1": {"Vzz_1e21_V_per_m2": 2.06, "asymmetry": 0.8, "isotope": "23Na", "quadrupole_coupling_size_MHz": 5.17, "highest_NQR_line_MHz": 2.85}, "Na2": {"Vzz_1e21_V_per_m2": -0.7, "asymmetry": 0.5, "isotope": "23Na", "quadrupole_coupling_size_MHz": 1.75, "highest_NQR_line_MHz": 0.912}, "Hg": {"Vzz_1e21_V_per_m2": -11.1, "asymmetry": 0.0, "Vzz_axis": "along c (towards a neighbouring O)", "isotope": "201Hg", "quadrupole_coupling_size_MHz": 104, "highest_NQR_line_MHz": 52.2}, "O1": {"Vzz_1e21_V_per_m2": 8.12, "asymmetry": 0.0, "isotope": "17O", "quadrupole_coupling_size_MHz": 5.02, "highest_NQR_line_MHz": 1.51}, "O2": {"Vzz_1e21_V_per_m2": 7.57, "asymmetry": 0.05, "isotope": "17O", "quadrupole_coupling_size_MHz": 4.68, "highest_NQR_line_MHz": 1.4}}}, "structure": {"cell": {"a": 7.861, "c": 5.982}, "sites": [["Na", "6c", 0.1386, 0.8614, 0], ["Na", "6c", 0.4593, 0.5407, 0.3543], ["Hg", "2b", "1/3", "2/3", 0.748], ["O", "2b", "1/3", "2/3", 0.1124], ["O", "6c", 0.178, 0.822, 0.6047]], "relaxed_in": "r²SCAN", "starting_structure": "a guess, made by putting other elements into a known structure and scaling its cell"}, "ground_state": {"method": "r²SCAN", "program": "dft", "energy_above_hull_meV_per_atom": 102, "magnetic_order": "none"}, "run_times": {"this_property": ["r²SCAN single point with electric field gradients (22 atoms, 175 k-points): 50 s on 4 vCPUs (Intel Xeon)."]}}